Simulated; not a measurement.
{"formula": "TiS3", "space_group": "P2_1/m", "property": "the optical frequencies, with the atoms that move in each", "method": {"name": "lattice dynamics at Γ, starting from the crystal as relaxed in LAK", "program": "VASP 6.6.1", "run_in": "LAK", "as_run": ["VASP calculated the vibrations at Γ from displacements in LAK, for the relaxed crystal."], "in_general": "The harmonic frequencies at the zone centre of the primitive cell are calculated in the ground state's own method and magnetic order, for a metal or an insulator. They leave out the longitudinal shift, anharmonicity and the rest of the zone, so they can't show that a crystal is stable. Against 15 or more crystals' measurements, r²SCAN's and HSE06's highest frequency was typically 2 or 3% off, more if soft. Our DFT code gives the force constants, or VASP the forces on displaced atoms, from which our own scripts take them. The scripts impose the crystal's symmetry and the acoustic sum rule, and find the modes."}, "notes": ["VASP calculated the vibrations at Γ from displacements in LAK, for the relaxed crystal."], "values": {"lowest_optical_vibration_at_Γ_in_cm⁻¹": 79, "highest_vibration_at_Γ_without_the_longitudinal_shift_in_cm⁻¹": 592}, "structure": {"cell": {"a": 5.119, "b": 3.451, "c": 9.039, "beta": 97.4}, "sites": [["Ti", "2e", 0.2164, 0.25, 0.3505], ["S", "2e", 0.0208, 0.25, 0.8176], ["S", "2e", 0.6253, 0.25, 0.8191], ["S", "2e", 0.7387, 0.25, 0.4521]], "relaxed_in": "LAK", "starting_structure": "a measured one from the Crystallography Open Database"}, "notes_on_the_results": {"notes": ["Optical vibrations at Γ in cm⁻¹, each with the element that has the largest share of its kinetic energy: 79 (70% S), 84 (100% S), 91 (100% S), 112 (93% S), 114 (69% S), 119 (76% S), 173 (70% S), 185 (95% S), 214 (97% S), 234 (100% S), 258 (69% Ti), 269 (64% Ti), 282 (87% S), 299 (85% S), 299 (69% S), 303 (82% S), 311 (55% Ti), 367 (53% Ti), 396 (51% Ti), 587 (99% S), 592 (98% S). In a polar crystal these are the transverse frequencies.", "Each element's frequency in cm⁻¹, if one of its atoms moved in every primitive cell, all in step, with the other atoms held, as a root mean square over sites and directions: Ti 257 and S 279. That leaves out the forces between an atom and its own copies, the nearest 3.5 Å away, so an atom that moved alone could be far faster. The root mean square of all the frequencies at Γ, with the three acoustic ones as zero, is 274 cm⁻¹."]}, "run_times": {"this_calculation": ["VASP, LAK forces in one displaced cell for Γ phonons, 16 runs (8 atoms, 252 k-points): 99 s to 3.7 min each on 16 vCPUs, summing to 40 min."]}}